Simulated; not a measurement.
{"formula": "C18H14BrNO2", "space_group": "P-1", "property": "Bader charges", "method": {"name": "r²SCAN+rVV10, with Bader's analysis of the density", "program": "our DFT code", "known_error": "In our tests on over 100 crystals, our DFT code's and VASP's mean charges of an element differed by 0.01 e in the median, and by about 0.3 e at most, in perchlorates, where our DFT code's match a calculation with all the electrons."}, "notes": ["Sites are numbered by element in the order of the structure's list, and are given only where an element's atoms differ by 0.05 e or more.", "A Bader charge is not an oxidation state: in a salt it's usually smaller, and in an alloy it also counts how the atoms share the space.", "Our own script averages the atoms' charges, and gives any maximum of the density on a bond between two like atoms of a non-metal or metalloid to those atoms.", "The remaining notes are on the crystal's structure and ground state.", "In a crystal of molecules, the gap in r²SCAN+rVV10 was typically 35 to 45% narrower than by G₀W₀ in our tests."], "structure": {"cell": {"a": 6.897, "b": 8.971, "c": 12.347, "alpha": 82.8, "beta": 76.68, "gamma": 76.01}, "sites": [["C", "2i", 0.0154, 0.41, 0.3502], ["C", "2i", 0.0219, 0.3344, 0.1672], ["C", "2i", 0.0873, 0.3048, 0.2691], ["C", "2i", 0.0914, 0.2292, 0.079], ["C", "2i", 0.1171, 0.5263, 0.8493], ["C", "2i", 0.1226, 0.4521, 0.668], ["C", "2i", 0.1882, 0.4203, 0.7686], ["C", "2i", 0.2018, 0.0838, 0.0867], ["C", "2i", 0.2285, 0.0089, 0.6534], ["C", "2i", 0.2271, 0.9911, 0.5437], ["C", "2i", 0.2665, 0.9852, -0.0035], ["C", "2i", 0.3199, 0.9071, 0.8334], ["C", "2i", 0.332, 0.6114, 0.1198], ["C", "2i", 0.3275, 0.8879, 0.718], ["C", "2i", 0.3247, 0.8509, 0.4992], ["C", "2i", 0.3628, 0.8327, 0.0009], ["C", "2i", 0.4275, 0.7489, 0.6705], ["C", "2i", 0.4261, 0.7298, 0.5612], ["H", "2i", 0.0682, 0.385, 0.4282], ["H", "2i", 0.047, 0.2723, -0.0001], ["H", "2i", 0.1689, 0.5009, 0.9276], ["H", "2i", 0.177, 0.3693, 0.6048], ["H", "2i", 0.15, 0.1159, 0.6909], ["H", "2i", 0.1485, 0.084, 0.4939], ["H", "2i", 0.1716, 0.6559, 0.1567], ["H", "2i", 0.1962, 0.1989, 0.2844], ["H", "2i", 0.2453, 0.0327, 0.1645], ["H", "2i", 0.2907, 0.312, 0.7856], ["H", "2i", 0.3454, 0.5414, 0.0513], ["H", "2i", 0.4115, 0.5437, 0.1822], ["H", "2i", 0.5011, 0.6213, 0.5252], ["H", "2i", 0.5048, 0.655, 0.7197], ["O", "2i", 0.3981, 0.7803, 0.8975], ["O", "2i", 0.4325, 0.7384, 0.0814], ["N", "2i", 0.2429, 0.0297, 0.8879], ["Br", "2i", 0.318, 0.8214, 0.3508]], "relaxed_in": "r²SCAN+rVV10", "starting_structure": "a measured one from the Crystallography Open Database"}, "values": {"mean_charges_e": {"C": 0.16, "H": 0.06, "O": -1.16, "N": -1.24, "Br": -0.09}, "charges_of_unlike_sites_e": {"C1": -0.04, "C2": -0.01, "C3": -0.04, "C4": -0.02, "C5": -0.06, "C6": -0.05, "C7": -0.05, "C8": -0.02, "C9": -0.01, "C10": 0.02, "C11": 0.52, "C12": 1.15, "C13": 0.41, "C14": 0.03, "C15": -0.12, "C16": 1.13, "C17": -0.01, "C18": 0.02, "H1": 0.03, "H2": 0.05, "H3": 0.04, "H4": 0.03, "H5": 0.08, "H6": 0.07, "H7": 0.07, "H8": 0.04, "H9": 0.06, "H10": 0.09, "H11": 0.04, "H12": 0.06, "H13": 0.06, "H14": 0.07}, "mean_basin_volumes_Å3": {"C": 10.2, "H": 6.6, "O": 13.9, "N": 16.4, "Br": 36.4}}, "ground_state": {"method": "r²SCAN+rVV10", "program": "our DFT code", "energy_above_hull_meV_per_atom": 271, "magnetic_order": "none"}, "notes_on_the_results": {"notes": ["The remaining notes are on the crystal's structure and ground state.", "Its volume ends 5% smaller than in the measured structure from which it began. The calculation leaves out thermal and zero-point expansion."]}, "run_times": {"this_property": ["Our DFT code, r²SCAN+rVV10 single point with Bader charges (72 atoms, 72 k-points): 57 s on 16 vCPUs (Intel Xeon)."]}}